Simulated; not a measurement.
{"formula": "Ho2O2(CN2)", "space_group": "P-3m1", "property": "infrared spectrum", "method": {"name": "r²SCAN, from the harmonic vibrations at Γ and the Born charges", "program": "our DFT code", "known_error": "In our tests of r²SCAN on 200 measured infrared and Raman lines of 41 crystals, half of the frequencies were within 1.6% and nine in ten within 7%, soft ones worst, but no intensity was compared with a measurement; none of those tests used our PAW files with 4f in the core."}, "notes": ["By symmetry, the optical modes are 3A1g + 3Eg, seen in Raman spectra alone; and 3A2u + 3Eu, seen in infrared spectra alone.", "Only a few kinds of bond are examined in naming a mode's motion, so it may also stretch others.", "The lines are at their harmonic, transverse frequencies. Stability away from Γ wasn't calculated. Intensities are areas, averaged over directions and for a mole of the formula as it's written. A relative one has the largest as 100, and is null where symmetry forbids the line. Brackets give the direction of the field that is absorbed. Only the main shares of the kinetic energy are given.", "The remaining notes are on the crystal's structure and ground state.", "Ho is calculated as trivalent, with its 4f electrons held in the core, so their moment and levels are left out. Its PAW file is pslibrary's, regenerated with an added f projector that was set by agreement with VASP.", "The gap in r²SCAN is usually too narrow, but the 4f levels that are left out, above all Pr's and Tb's, can really lie inside a wide gap, and make the real one narrower still."], "structure": {"cell": {"a": 3.679, "c": 8.131}, "sites": [["Ho", "2d", "1/3", "2/3", 0.3233], ["C", "1a", 0, 0, 0], ["O", "2d", "1/3", "2/3", 0.6026], ["N", "2c", 0, 0, 0.1509]], "relaxed_in": "r²SCAN", "starting_structure": "a calculated one from the Materials Project"}, "values": {"infrared_active_lines": 6, "strongest_line_cm-1": 2137, "its_intensity_km_per_mol": 3518, "total_intensity_km_per_mol": 7237, "highest_polar_longitudinal_frequency_cm-1": 2233, "lines": [{"frequency_cm-1": 96, "symmetry": "Eg", "relative_intensity": null, "raman_active": true, "kinetic_energy": "Ho 90%"}, {"frequency_cm-1": 193, "symmetry": "A1g", "relative_intensity": null, "raman_active": true, "kinetic_energy": "Ho 99%"}, {"frequency_cm-1": 196, "symmetry": "Eu (⊥ c)", "relative_intensity": 18, "raman_active": false, "kinetic_energy": "N 59%, C 29%", "motion": "shifts CN₂ groups"}, {"frequency_cm-1": 216, "symmetry": "Eg", "relative_intensity": null, "raman_active": true, "kinetic_energy": "N 91%", "motion": "turns CN₂ groups"}, {"frequency_cm-1": 260, "symmetry": "A2u (∥ c)", "relative_intensity": 20, "raman_active": false, "kinetic_energy": "N 57%, C 21%, Ho 15%", "motion": "shifts CN₂ groups"}, {"frequency_cm-1": 435, "symmetry": "Eu (⊥ c)", "relative_intensity": 43, "raman_active": false, "kinetic_energy": "O 92%", "motion": "stretches Ho–O"}, {"frequency_cm-1": 456, "symmetry": "A2u (∥ c)", "relative_intensity": 22, "raman_active": false, "kinetic_energy": "O 85%", "motion": "stretches Ho–O"}, {"frequency_cm-1": 492, "symmetry": "A1g", "relative_intensity": null, "raman_active": true, "kinetic_energy": "O 99%", "motion": "stretches Ho–O"}, {"frequency_cm-1": 500, "symmetry": "Eg", "relative_intensity": null, "raman_active": true, "kinetic_energy": "O 96%", "motion": "stretches Ho–O"}, {"frequency_cm-1": 654, "symmetry": "Eu (⊥ c)", "relative_intensity": 3, "raman_active": false, "kinetic_energy": "C 68%, N 32%", "motion": "bends CN₂ groups"}, {"frequency_cm-1": 1330, "symmetry": "A1g", "relative_intensity": null, "raman_active": true, "kinetic_energy": "N 100%", "motion": "stretches C–N symmetrically"}, {"frequency_cm-1": 2137, "symmetry": "A2u (∥ c)", "relative_intensity": 100, "raman_active": false, "kinetic_energy": "C 71%, N 29%", "motion": "stretches C–N antisymmetrically"}]}, "ground_state": {"method": "r²SCAN", "program": "our DFT code", "energy_above_hull_meV_per_atom": 0, "magnetic_order_without_4f_moments": "none"}, "notes_on_the_results": {"notes": ["The Born charges, as means over directions and each element's atoms, are 3.84 for Ho, 1.54 for C, −2.56 for O and −2.05 for N. A line's dipole needn't follow from the mean Born charges, since their principal values run from −0.14 to 4.91 for C and from −3.76 to −1.20 for N.", "The remaining notes are on the crystal's structure and ground state.", "An estimate puts this formula's other structure higher. It rests on a stored DFT result in VASP's r²SCAN, shifted by a fit to the scale of our DFT code's r²SCAN. Only the shift depends on a structure that a learned potential relaxed."]}, "run_times": {"this_property": ["Our DFT code, r²SCAN DFPT Γ-point phonons, permittivity and Born charges with their ground state (7 atoms, 108 k-points, 144-point k-mesh for the field's response in a reduced basis, 400-point k-mesh for the sum of the electric susceptibility): 74 s on 4 vCPUs (AMD EPYC)."]}}